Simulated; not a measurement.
{"formula": "Zn3BeO4", "space_group": "Pmn2_1", "property": "doping limits", "method": {"name": "r²SCAN supercells of the charged native defects, at one k-point, corrected for their size, and set against HSE06's band edges", "program": "VASP 6.6.1, with our DFT code for the band edges and the permittivity, and pydefect 0.10.1 for the correction", "known_error": "Where two crystals' limits differed by 0.75 eV or more, the one with the lower value had reached the higher measured carrier density in 26 of 26 p-type pairs, mostly against three oxides, and 36 of 47 n-type ones, and in wide gaps the limits can be too hopeful by 0.7 eV or more."}, "notes": ["The limits are from vacancies of Zn, Be and O; interstitial Zn, Be and O; the antisites O on Zn, O on Be, Zn on O and Be on O. Net charges are in brackets, with any spin. With its electrons paired, each is taken at its usual charges, or, if it has none, at growing charges of both signs, up to one that is too great for it, and beyond 4 only as far as its ions' full charges lead. Unpaired electrons are tried where one of those states has a level for them. A listed state needn't be the defect's stable one anywhere in the gap, and at a high charge may include carriers that the host traps beside it. The supercell has 64 atoms, and its images lie 9.6 Å apart. There, at one mean-value k-point, away from Γ, VASP relaxed 103 defect structures with PBEsol, and then, with r²SCAN, each defect's best at each charge that it held. A relaxation stops, often at its first step in the second functional, once it is predicted to gain under 4 meV more in the first or 8 meV in the second, and that gain is counted. One that runs out of steps may have up to 50 meV left. The size correction (after Kumagai and Oba) uses a static permittivity of 8.3 to 9.0 by axis.", "A limit is the Fermi level at which the first of these native defects costs nothing, and says nothing of whether a dopant dissolves or is shallow.", "The remaining notes are on the crystal's structure and ground state.", "The gap of an oxide of Zn, Cd, In or tetravalent Sn in r²SCAN is often half the real one."], "caution": "Some of these results are doubtful; see the notes after them.", "values": {"host_band_gap_eV": 3.48, "p_type_limit_above_valence_band_eV": null, "n_type_limit_below_conduction_band_eV": -0.89, "growth_for_these_limits": "the best for each doping"}, "structure": {"cell": {"a": 6.163, "b": 5.35, "c": 5.011}, "sites": [["Zn", "2a", 0, 0.1536, 0], ["Zn", "4b", 0.2476, 0.3283, 0.4979], ["Be", "2a", 0, 0.8273, 0.4966], ["O", "2a", 0, 0.1199, 0.6066], ["O", "2a", 0, 0.8229, 0.1689], ["O", "4b", 0.2231, 0.6817, 0.6047]], "relaxed_in": "r²SCAN", "starting_structure": "a calculated one from the Alexandria database"}, "ground_state": {"method": "r²SCAN", "program": "our DFT code", "energy_above_hull_meV_per_atom": 23, "magnetic_order": "none"}, "notes_on_the_results": {"notes": ["Aligned by the mean electrostatic potential, HSE06's valence-band top lies 0.93 eV below r²SCAN's, and its conduction-band bottom 0.34 eV above r²SCAN's, whose gap is 2.22 eV with the supercell's settings. The chemical potentials are bounded by the crystal's competing phases, calculated in our DFT code with r²SCAN at 0 K, and by O₂ at 1000 K and 1 bar, with free energies from CODATA and the NIST-JANAF tables. Any lower form of its own formula is ignored. These energies put the crystal 23 meV per atom above its competing phases of other formulas, which is within the functional's error, so it is taken as level with them, which narrows the chemical potentials' range or fixes them.", "p-type limit: not settled, since the whole cell rearranged around one form of Be on O (4+), which might pin first. The structures that did settle put it at 0.28 eV or more, counted from the valence-band top into the gap. With the Fermi level at that value, the O vacancy (2+) costs nothing. This is with chemical potentials, counted from the elements at 0 K, of −2.17 eV for Zn, −4.86 eV for Be and −1.10 eV for O, in equilibrium with O₂ gas at 1000 K and 1 bar, solid BeO from the Materials Project and solid ZnO from the Materials Project.", "In that growth, with the Fermi level at the valence-band top, the formation energies, in the order in which the donors would pin it, are −0.56 eV for the O vacancy (2+), −0.03 eV for interstitial Be (2+), 0.86 eV for Be on O (4+), 1.05 eV for Zn on O (4+), 0.58 eV for interstitial Zn (2+), 2.14 eV for Zn on O (3+, spin 1/2), 2.16 eV for Be on O (3+, spin 1/2), 2.13 eV for Zn on O (2+), 1.55 eV for the O vacancy (+, spin 1/2), 3.46 eV for Be on O (2+), 4.66 eV for O on Be (2+), 6.05 eV for O on Zn (2+), 4.52 eV for O on Zn (+, spin 1/2) and 5.00 eV for O on Be (+, spin 1/2). Where a defect costs more at a greater charge, by these energies it never takes that charge with the Fermi level in the gap. Around the O vacancy (2+), its nearest Be (at first 1.67 Å away) moves about 0.45 Å outwards, and its 3 nearest Zn (at first 1.98 Å away) move about 0.45 Å outwards.", "n-type limit: −0.89 eV, counted from the conduction-band bottom into the gap, and so inside the band. Only with the Fermi level there would the Zn vacancy (2−) cost nothing. This is with chemical potentials, counted from the elements at 0 K, of 0.00 eV for Zn, −2.68 eV for Be and −3.27 eV for O, in equilibrium with elemental Zn, solid BeO from the Materials Project and solid ZnO from the Materials Project.", "In that growth, with the Fermi level at the conduction-band bottom, the formation energies, in the order in which the acceptors would pin it, are 1.78 eV for the Zn vacancy (2−), 2.94 eV for the Be vacancy (2−), 6.81 eV for O on Zn (4−), 8.43 eV for O on Be (4−), 4.40 eV for interstitial O (2−), 6.84 eV for O on Zn (3−, spin 1/2), 8.03 eV for O on Be (3−, spin 1/2), 6.55 eV for O on Zn (2−), 6.57 eV for Zn on O (2−), 8.29 eV for O on Be (2−), 4.42 eV for the Be vacancy (−, spin 1/2), 8.95 eV for Be on O (2−), 4.59 eV for the Zn vacancy (−, spin 1/2), 4.81 eV for interstitial O (−, spin 1/2), 5.72 eV for Zn on O (−, spin 1/2), 7.74 eV for O on Zn (−, spin 1/2), 7.97 eV for Be on O (−, spin 1/2) and 8.92 eV for O on Be (−, spin 1/2). Where a defect costs more at a greater charge, by these energies it never takes that charge with the Fermi level in the gap. Around the Zn vacancy (2−), its 4 nearest O (at first 1.96 to 1.99 Å away) move about 0.2 Å outwards.", "HSE06 often falls short in a gap this wide. DD-RSH-CAM, a hybrid whose exact exchange follows the crystal's screening in r²SCAN, puts the band edges 5.1 eV apart, by our DFT code and without spin–orbit coupling. In oxides that is often 0.5 eV or more too wide. With its edges in place of HSE06's, the same defects would give an n-type limit of −0.59 eV. In our tests on four oxides and nitrides, published n-type limits lay within about 0.2 eV of DD-RSH-CAM's, and three p-type ones between the two hybrids'.", "O on Zn (4+), O on Zn (3+), O on Be (4+) and O on Be (3+) are left out, since each doesn't hold that charge here, and takes electrons from the valence band or from distant atoms. Zn on O (4−), Zn on O (3−), Be on O (4−) and Be on O (3−) are left out, since each doesn't hold that charge here, and gives electrons to the conduction band or to distant atoms. Whether a defect holds a charge was tested only in PBEsol or r²SCAN, so a state that is left out might be held with the Fermi level between r²SCAN's band edge and HSE06's. The n-type limit lies beyond r²SCAN's own band edge, so such a state could pin the Fermi level sooner. A hole or an electron in a wide orbital that is made of a band's own states is taken to move with that band's edge from r²SCAN to HSE06. The formation energies above include that change, which is 1.85 eV for O on Zn (2+) and 0.93 eV for the Zn vacancy (−, spin 1/2). Far inside a band, a charge state that wasn't calculated can form first. So may one that the defect doesn't hold at the band's edge. Such a limit can therefore be too hopeful, by up to about 1 eV.", "The remaining notes are on the crystal's structure and ground state.", "Learned potentials relaxed some other structures of this formula and put them higher, and DFT didn't calculate them, so one may still be lower."]}, "run_times": {"this_property": ["Our DFT code, r²SCAN single point (16 atoms, 72 k-points): 12 s on 4 vCPUs (AMD EPYC).", "Our DFT code, HSE06 single point (16 atoms, 64 k-points): 37 s on 16 vCPUs (AMD EPYC).", "Our DFT code, r²SCAN single point with band energies (16 atoms, 108 k-points, bands at 4 k-points): 17 s on 4 vCPUs (AMD EPYC).", "Our DFT code, r²SCAN DFPT Γ-point phonons, permittivity and Born charges with their ground state (16 atoms, 96 k-points, further k-points of its own for the field's response): 62 s on 16 vCPUs (AMD EPYC).", "pydefect, finite-size charge corrections, 135 runs: 1 to 3 s each on 4 vCPUs (AMD EPYC), summing to 5.8 min.", "Our DFT code, r²SCAN DFPT permittivity and Born charges with their ground state (16 atoms, 96 k-points, further k-points of its own for the field's response): 24 s on 16 vCPUs (AMD EPYC).", "Our DFT code, RPA@r²SCAN dielectric matrix at one q-point with its ground state (16 atoms, 4 k-points, 689 empty bands, 150 eV screening cutoff): 19 s on 16 vCPUs (AMD EPYC).", "Our DFT code, DD-RSH-CAM single point (16 atoms, 64 k-points): 60 s on 16 vCPUs (AMD EPYC).", "Its runs, timed or not, include those on the perfect crystal, and any on an element, but not those behind its hull of competing phases."]}}